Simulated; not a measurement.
{"formula": "Mg4GeSi", "space_group": "P4/mmm", "property": "band gap under pressure", "method": {"name": "r²SCAN, from cells of slightly less and more volume with the shape and atoms relaxed, at 0 K", "program": "dft", "known_error": "In our tests of r²SCAN on nine mostly stiff crystals without moments, the gap's dE/d ln V was on average 1.0 eV from the measured one and its dE/dP 7 meV per GPa, though a soft crystal's error per GPa can be many times that."}, "caution": "Some of these results are doubtful; see the notes after them.", "values": {"gap_slope_with_pressure_meV_per_GPa": -18.6, "gap_slope_with_log_volume_eV": 1.06, "least_direct_gap_slope_with_log_volume_eV": 0.92, "hydrostatic_bulk_modulus_GPa": 57.0}, "structure": {"cell": {"a": 4.491, "c": 6.352}, "sites": [["Mg", "4i", 0, 0.5, 0.2507], ["Ge", "1a", 0, 0, 0], ["Si", "1d", 0.5, 0.5, 0.5]], "relaxed_in": "r²SCAN", "starting_structure": "a calculated one from the Open Quantum Materials Database"}, "ground_state": {"method": "r²SCAN", "program": "dft", "energy_above_hull_meV_per_atom": 0, "band_gap_eV": 0.33, "magnetic_order": "none"}, "notes_on_the_results": {"notes": ["With 1% less and more volume (steps of 0.01 in ln V), and the shape and atoms relaxed, the pressure changes by +0.58 and −0.56 GPa, which is a bulk modulus of 57.0 GPa. Each 1% of volume changes a by 0.33% and c by 0.33%.", "The r²SCAN gap changes by −11 meV when squeezed and by +10 meV when stretched, so dE/d ln V is 1.06 eV and dE/dP is −18.6 meV per GPa.", "The least direct gap changes by −9 meV when squeezed and by +9 meV when stretched, so its dE/d ln V is 0.92 eV and its dE/dP is −16.1 meV per GPa.", "A slope of under 1 eV in the volume is within the method's error, so even its sign is unsure.", "The remaining notes are on the crystal's structure and ground state.", "In r²SCAN, a gap as narrow as this crystal's is often half the real one, or less."]}, "run_times": {"this_property": ["r²SCAN relaxation in a fixed cell, 5 runs (6 atoms, 294 k-points, 1 step): 7 to 8 s each on 4 vCPUs (AMD EPYC), summing to 38 s.", "r²SCAN single point with band energies, 3 runs (6 atoms, 245 k-points, bands at 42 k-points): 8 s each on 4 vCPUs (AMD EPYC), summing to 24 s.", "Together these used 4.1 vCPU-minutes."]}}